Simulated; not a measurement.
{"material": "amorphous SiO₂/largely crystalline HfO₂ with an oxide layer of 75% La and 25% Ba", "family": "dipole layers between amorphous silica and largely crystalline hafnia", "design": {"dopant": "La", "codopant": "Ba", "share": 25}, "added_cations_1e14_per_cm2": {"Ba": 1.81, "La": 5.44}, "method": "Learned potentials made this structure. NEP89 quenched the two films, and PET-MAD relaxed them, and then, with every mass set to 25 u, melted the middle of the stack at 5000 K, held it at 3200 K for 4.5 ps, cooled it to 1400 K in 9 ps and then to 100 K, and relaxed it. r²SCAN at 500 eV (PAW, Γ point, dipole correction) then relaxed it for up to 12 steps, towards 0.12 eV/Å. Atoms tagged 0 stayed where the potentials put them, and those tagged 2 moved as one body. The undoped stacks' and crystalline oxides' values were calculated beforehand in the DFT code, with the same PAW files. A threshold shift is the vacuum step of a blank, which is the same stack with a layer of HfO₂, less this stack's.", "check_against_measurements": "This method missed its check: for six elements, differences between mean shifts were 0.32 V off, where 0.25 was allowed and predicting no change gives 0.44. That supports a large change's direction, and not its size. The other quantities are unchecked. No measured shift was compared for Ba.", "limits": "There is no silicon channel, gate metal or fixed charge, and the layer was put at the interface by hand. The potentials have no explicit long-range electrostatics. PET-MAD's energies favour large dipoles more than r²SCAN's do, so it probably exaggerates differences between layers. The slab's free faces can set its gap. The melt's height is fixed by an assumed volume for each oxide, which the added thickness mostly repeats.", "note": "This is one small glass. Its step scatters from glass to glass by 0.6 to 1.2 V, depending on the layer, so only the mean of many is a prediction. A state's shares are as the DFT code divides it among the atoms, and another division would give other shares.", "zero_of_the_shifts": "The blank only adds HfO₂ to HfO₂, which should shift nothing, yet its vacuum step lies 0.26 ± 0.05 V from that of the stack with no layer, for an unknown cause. So the zero of these shifts is unsure by about that much, and those from the blank were mostly more negative than the measured ones.", "threshold_shift_of_all_cells_V": {"mean": -0.888, "standard_error": 0.074, "cells": 128, "mean_from_the_stack_with_no_layer": -0.624}, "r2SCAN": {"vacuum_step_hafnia_less_silica_eV": -0.484, "slab_gap_eV": 4.18, "highest_filled_state_shares": {"O": 0.92, "Si": 0.0, "Hf": 0.04, "La": 0.04, "Ba": 0.0}, "lowest_empty_state_shares": {"O": 0.63, "Si": 0.1, "Hf": 0.02, "La": 0.12, "Ba": 0.13}, "threshold_shift_V": -1.176, "largest_force_left_eV_per_angstrom": 0.218, "dopants": {"Ba": {"effective_coordination_number": 4.18, "oxygen_bond_angstrom": 2.61, "share_of_its_oxygens_on_Si": 0.7, "share_of_its_oxygens_on_Hf": 0.4}, "La": {"effective_coordination_number": 5.39, "oxygen_bond_angstrom": 2.431, "share_of_its_oxygens_on_Si": 0.3, "share_of_its_oxygens_on_Hf": 0.81}}, "Si_O_Si_bridges": 43, "oxygens_on_one_Si": 10, "O_O_bonds": 0}, "structure_from_the_learned_potentials": {"cell_angstrom": [10.5, 10.5, 30.0], "elements": "O O O O O O Si O O O O Si O Si O O O O O O Si Si O O O Si O O Si Si O O Si O O O Si Si O O O Si O Si O Si O O O O O Si Si Si O O Si Si O Si O Si O Si O O O Si O O O Si O Hf Hf O O Hf O Hf Hf O O Hf O O Hf O O O O O Hf Hf Hf O O O O O O Hf O Hf O O O Hf O Hf O Hf Hf Hf O O Hf O O O O O O Hf O O O O O O O O Hf O O O Hf Hf O O Hf Hf O O O La La O O O O Ba O Ba O O La O La La O O La", "tags": "0111001010010010101010111001010000101100101101000110011100100100110111011222112211222222211111112221222212221112211111212111122211211221212221111111111111111111111", "positions_angstrom": [[5.513, 0.102, 5.767], [9.835, 0.653, 10.154], [0.149, 6.422, 12.619], [6.412, 7.032, 10.468], [1.048, 9.253, 6.53], [4.401, 6.578, 8.655], [4.334, 3.372, 9.915], [0.268, 1.223, 5.726], [5.831, 6.521, 16.744], [9.171, 1.807, 7.712], [7.974, 6.078, 5.598], [4.384, 5.154, 12.536], [6.774, 4.021, 6.576], [9.333, 6.546, 8.339], [8.14, 0.549, 12.086], [2.059, 8.61, 8.844], [9.695, 8.952, 11.855], [5.366, 3.629, 8.658], [9.34, 6.497, 9.911], [2.837, 3.448, 9.217], [5.191, 7.647, 9.568], [8.251, 4.642, 6.376], [4.7, 4.521, 11.02], [8.133, 6.921, 12.596], [5.506, 6.39, 12.777], [6.03, 10.327, 8.781], [4.247, 4.987, 6.613], [6.349, 0.12, 10.314], [10.263, 1.562, 8.864], [2.577, 8.82, 10.349], [8.074, 7.434, 7.785], [4.642, 2.486, 6.358], [9.298, 1.867, 6.092], [9.106, 3.44, 5.654], [0.094, 0.777, 12.803], [2.879, 0.58, 6.266], [6.633, 0.017, 11.923], [1.526, 6.276, 11.754], [4.71, 0.629, 8.24], [7.489, 8.835, 5.671], [4.449, 4.139, 13.722], [4.408, 0.924, 6.65], [1.677, 7.735, 11.115], [2.984, 1.27, 11.535], [7.22, 0.104, 7.727], [7.288, 6.244, 17.382], [5.75, 8.758, 8.544], [9.016, 5.047, 7.765], [2.831, 7.26, 6.71], [1.83, 2.474, 11.4], [2.512, 10.377, 10.792], [1.318, 0.357, 6.646], [1.547, 7.996, 7.437], [1.541, 3.522, 10.194], [2.899, 5.846, 12.459], [1.181, 5.001, 10.745], [7.268, 7.373, 6.351], [4.265, 6.544, 7.033], [6.449, 8.899, 12.369], [5.257, 3.793, 7.045], [1.049, 0.831, 8.183], [6.632, 7.321, 12.072], [5.643, 7.14, 6.391], [7.098, 10.354, 6.115], [4.256, 1.954, 10.729], [4.133, 8.36, 10.566], [0.276, 7.023, 7.719], [9.653, 0.092, 11.717], [7.323, 5.12, 18.576], [0.158, 3.048, 9.456], [8.124, 0.929, 5.454], [9.621, 7.69, 12.897], [2.133, 4.505, 20.851], [0.408, 1.826, 24.116], [0.409, 7.081, 24.114], [5.661, 2.98, 24.537], [1.994, 9.686, 20.856], [6.046, 3.475, 19.181], [9.162, 8.231, 24.539], [9.159, 9.666, 23.01], [2.288, 3.029, 19.165], [9.1, 10.336, 20.708], [2.153, 8.229, 24.54], [7.408, 7.083, 24.119], [7.408, 0.577, 22.529], [3.908, 0.577, 22.527], [2.159, 4.415, 23.017], [5.659, 8.23, 24.546], [9.159, 5.789, 24.487], [5.793, 3.246, 17.254], [7.643, 2.117, 19.0], [8.62, 6.137, 16.45], [0.097, 5.54, 16.575], [1.776, 8.172, 15.454], [7.149, 0.53, 20.245], [3.518, 8.43, 16.453], [7.412, 3.303, 22.722], [3.908, 5.828, 22.532], [0.412, 5.82, 22.534], [4.034, 0.776, 15.906], [0.41, 3.294, 22.725], [3.908, 7.079, 24.118], [5.656, 0.539, 24.484], [2.157, 9.664, 23.009], [5.555, 1.857, 20.442], [0.408, 8.544, 22.716], [2.161, 5.787, 24.488], [5.66, 4.42, 23.013], [3.588, 9.56, 18.706], [3.96, 0.42, 20.316], [9.882, 8.136, 14.432], [5.658, 9.668, 23.015], [9.162, 4.418, 23.016], [0.411, 5.577, 20.336], [5.723, 4.79, 20.847], [9.157, 4.884, 20.877], [3.945, 5.828, 20.33], [2.612, 8.522, 13.778], [2.156, 2.976, 24.545], [10.164, 7.426, 19.967], [3.909, 3.302, 22.728], [3.742, 1.612, 18.627], [2.268, 6.871, 19.822], [5.303, 8.447, 17.741], [10.362, 3.757, 15.812], [9.157, 0.536, 24.483], [3.909, 8.551, 22.729], [0.408, 0.57, 22.531], [0.648, 4.847, 18.391], [0.248, 2.497, 19.652], [7.407, 5.829, 22.535], [0.808, 10.376, 18.629], [0.506, 0.719, 20.478], [9.159, 2.978, 24.542], [5.657, 5.788, 24.487], [2.376, 1.72, 20.689], [7.409, 1.833, 24.112], [1.212, 8.408, 19.16], [7.408, 8.551, 22.728], [2.157, 0.534, 24.481], [3.908, 1.829, 24.113], [2.697, 0.365, 17.285], [8.657, 0.698, 16.44], [1.707, 2.219, 17.294], [6.261, 9.255, 16.059], [6.32, 1.135, 16.666], [1.284, 1.606, 14.428], [1.343, 10.241, 15.801], [5.7, 0.719, 12.965], [6.368, 10.153, 18.552], [5.143, 7.169, 19.459], [4.041, 4.798, 16.061], [5.633, 9.791, 20.962], [8.592, 4.59, 10.853], [7.501, 7.713, 18.149], [3.932, 4.346, 18.944], [9.727, 2.394, 17.589], [0.501, 7.846, 17.304], [7.516, 6.706, 20.402], [4.504, 9.636, 14.202], [3.048, 0.998, 13.106], [1.666, 6.13, 15.569], [8.814, 8.959, 16.438]]}, "structure_after_r2SCAN": {"cell_angstrom": [10.5, 10.5, 30.0], "elements": "O O O O O O Si O O O O Si O Si O O O O O O Si Si O O O Si O O Si Si O O Si O O O Si Si O O O Si O Si O Si O O O O O Si Si Si O O Si Si O Si O Si O Si O O O Si O O O Si O Hf Hf O O Hf O Hf Hf O O Hf O O Hf O O O O O Hf Hf Hf O O O O O O Hf O Hf O O O Hf O Hf O Hf Hf Hf O O Hf O O O O O O Hf O O O O O O O O Hf O O O Hf Hf O O Hf Hf O O O La La O O O O Ba O Ba O O La O La La O O La", "tags": "0111001010010010101010111001010000101100101101000110011100100100110111011222112211222222211111112221222212221112211111212111122211211221212221111111111111111111111", "positions_angstrom": [[5.513, 0.102, 5.767], [9.749, 0.638, 10.088], [0.08, 6.425, 12.548], [6.383, 7.021, 10.448], [1.048, 9.253, 6.53], [4.401, 6.578, 8.655], [4.332, 3.378, 9.896], [0.268, 1.223, 5.726], [5.319, 6.814, 16.328], [9.171, 1.807, 7.712], [7.974, 6.078, 5.598], [4.368, 5.096, 12.539], [6.774, 4.021, 6.576], [9.333, 6.546, 8.339], [8.117, 0.44, 12.106], [2.059, 8.61, 8.844], [9.731, 8.953, 11.73], [5.366, 3.629, 8.658], [9.349, 6.477, 9.906], [2.837, 3.448, 9.217], [5.179, 7.653, 9.562], [8.251, 4.642, 6.376], [4.614, 4.541, 10.998], [8.088, 6.944, 12.508], [5.447, 6.371, 12.752], [6.03, 10.327, 8.781], [4.247, 4.987, 6.613], [6.304, 0.111, 10.34], [10.263, 1.562, 8.864], [2.569, 8.8, 10.333], [8.074, 7.434, 7.785], [4.642, 2.486, 6.358], [9.298, 1.867, 6.092], [9.106, 3.44, 5.654], [0.07, 0.887, 12.644], [2.879, 0.58, 6.266], [6.594, -0.014, 11.96], [1.531, 6.267, 11.798], [4.71, 0.629, 8.24], [7.489, 8.835, 5.671], [4.497, 4.037, 13.686], [4.408, 0.924, 6.65], [1.718, 7.654, 11.056], [2.989, 1.243, 11.417], [7.22, 0.104, 7.727], [6.776, 6.515, 16.957], [5.75, 8.758, 8.544], [9.016, 5.047, 7.765], [2.831, 7.26, 6.71], [1.871, 2.476, 11.384], [2.482, 10.377, 10.665], [1.318, 0.357, 6.646], [1.547, 7.996, 7.437], [1.551, 3.521, 10.191], [2.855, 5.776, 12.585], [1.196, 4.973, 10.799], [7.268, 7.373, 6.351], [4.265, 6.544, 7.033], [6.338, 8.872, 12.36], [5.257, 3.793, 7.045], [1.049, 0.831, 8.183], [6.568, 7.303, 12.042], [5.643, 7.14, 6.391], [7.098, 10.354, 6.115], [4.285, 1.941, 10.671], [4.131, 8.371, 10.575], [0.276, 7.023, 7.719], [9.634, 0.096, 11.654], [6.814, 5.324, 18.081], [0.173, 3.036, 9.469], [8.124, 0.929, 5.454], [9.56, 7.718, 12.773], [1.641, 4.633, 20.437], [-0.092, 1.944, 23.714], [-0.091, 7.199, 23.712], [5.161, 3.097, 24.136], [1.454, 9.796, 20.478], [5.674, 3.58, 18.779], [8.662, 8.348, 24.137], [8.659, 9.784, 22.608], [1.799, 3.158, 18.747], [8.654, 10.44, 20.288], [1.653, 8.346, 24.138], [6.908, 7.2, 23.717], [6.908, 0.694, 22.128], [3.408, 0.694, 22.126], [1.658, 4.533, 22.616], [5.159, 8.348, 24.145], [8.659, 5.906, 24.086], [5.399, 3.271, 16.866], [7.338, 2.434, 18.869], [8.088, 6.504, 16.01], [-0.446, 5.837, 16.22], [1.293, 8.353, 15.234], [6.732, 0.717, 19.827], [3.051, 8.786, 16.195], [6.912, 3.421, 22.321], [3.408, 5.946, 22.13], [-0.088, 5.937, 22.133], [3.463, 0.944, 15.516], [-0.09, 3.411, 22.323], [3.408, 7.197, 23.717], [5.156, 0.656, 24.082], [1.657, 9.782, 22.607], [5.081, 2.019, 20.016], [-0.092, 8.661, 22.314], [1.661, 5.904, 24.087], [5.16, 4.537, 22.611], [3.301, 9.765, 18.441], [3.535, 0.641, 19.982], [9.698, 8.187, 14.305], [5.158, 9.785, 22.613], [8.662, 4.535, 22.615], [-0.13, 5.63, 19.951], [5.224, 4.915, 20.42], [8.63, 4.944, 20.491], [3.443, 5.955, 19.912], [2.213, 8.466, 13.551], [1.656, 3.093, 24.144], [9.539, 7.473, 19.666], [3.409, 3.42, 22.326], [3.2, 1.764, 18.262], [1.72, 6.996, 19.41], [4.924, 8.769, 17.508], [9.731, 4.114, 15.398], [8.657, 0.654, 24.081], [3.409, 8.668, 22.328], [-0.092, 0.687, 22.129], [0.006, 5.013, 17.984], [-0.206, 2.657, 19.212], [6.907, 5.947, 22.133], [0.392, 10.502, 18.26], [0.035, 0.898, 20.082], [8.659, 3.096, 24.141], [5.157, 5.906, 24.085], [1.875, 1.872, 20.325], [6.909, 1.95, 23.71], [0.571, 8.508, 18.961], [6.908, 8.668, 22.326], [1.657, 0.652, 24.079], [3.407, 1.946, 23.712], [2.27, 0.395, 17.02], [8.12, 0.981, 16.014], [1.24, 2.387, 16.833], [5.828, 9.492, 15.704], [5.826, 1.465, 15.575], [1.354, 1.754, 14.276], [0.859, 10.386, 15.516], [5.742, 0.714, 13.07], [6.072, 10.42, 18.111], [4.638, 7.313, 19.076], [3.578, 5.029, 15.882], [5.189, 9.962, 20.555], [8.857, 4.609, 11.162], [6.993, 7.937, 17.814], [3.408, 4.519, 18.495], [9.21, 2.688, 17.158], [-0.024, 8.022, 17.044], [7.015, 6.799, 20.018], [4.17, 9.433, 13.98], [3.09, 0.885, 12.946], [1.279, 6.305, 15.403], [8.356, 9.28, 16.22]]}, "run_times": ["melt and quench of 2 cells with the learned potential PET-MAD, 64 runs (163 atoms): 2,052 to 6,384 s each on 4 vCPUs (AMD EPYC, Intel Xeon).", "r²SCAN relaxation, 128 runs (163 atoms): 150 to 1,364 s each on 16 vCPUs (AMD EPYC, Intel Xeon).", "HSE06 single point, 4 runs (163 atoms): 572 to 714 s each on 16 vCPUs (AMD EPYC)."]}